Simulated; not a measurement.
{"formula": "CuScZrSe4", "space_group": "Imma", "property": "Seebeck coefficient against doping and temperature", "of": {"carriers": "electrons"}, "method": {"name": "Boltzmann equation at a constant relaxation time, on r²SCAN's bands with spin–orbit coupling", "program": "The DFT code and BoltzTraP2 26.3.1", "known_error": "In our tests on six undoped semimetals at 300 K, it had the wrong sign in four, and missed the measured coefficients by 9 to 177 μV/K. In later tests with the DFT code on ScAs and WSi₂, whose bands overlap by over 1 eV, it had the right signs, and missed their small coefficients by up to 7 μV/K. In our tests on 18 doped crystals with gaps under 1 eV in r²SCAN, it missed 76 measured coefficients by 24 μV/K in the median, and nine in ten by under 100."}, "notes": ["BoltzTraP2 interpolated the bands from 137 k-points that symmetry leaves distinct, and misses further points near the edges by about 2 meV.", "Each mass is that of one parabolic band with as many electrons and the same conductivity or Seebeck coefficient. Those are of the electrons alone, and count the undoped crystal's own among them.", "The values without an axis are for grains of all orientations side by side.", "While one sign of carrier conducts, the coefficient depends on how the relaxation time changes with energy, and not on its length. The second set of values has scattering in proportion to the density of states, which in doped crystals missed measurements by more, nearly always falling short, and sometimes had the wrong sign. Among undoped semimetals it had the measured sign in CoSi, NbP, NbAs, TaAs and ScAs, but on r²SCAN's bands not in Fe₂VAl.", "Doping only moves the Fermi level in the static crystal's bands, which is crude at 10²¹ per cm³. Phonon drag and polarons are left out, and whether the crystal can be so doped or so heated isn't calculated.", "The remaining notes are on the crystal's structure and ground state.", "r²SCAN puts Cu's and Ag's filled d levels too high, so such a compound's gap is typically 0.6 to 1.1 eV too narrow, and can close."], "caution": "Some of these results are doubtful; see the notes after them.", "values": {"net_doping_per_cm3": [1e+18, 1e+19, 1e+20, 1e+21], "seebeck_coefficient_microvolt_per_K": {"300 K": [-20, -54, -53, -38], "600 K": [-4, -23, -96, -72], "900 K": [1, -11, -94, -100]}, "seebeck_coefficient_with_scattering_by_density_of_states_microvolt_per_K": {"300 K": [-47, -63, -19, -9], "600 K": [-56, -59, -39, -11], "900 K": [-47, -48, -44, -11]}, "seebeck_coefficient_by_axis_microvolt_per_K": {"a": {"300 K": [23, -14, -65, -41], "600 K": [13, -9, -116, -80], "900 K": [-10, -23, -121, -111]}, "b": {"300 K": [-61, -85, -51, -30], "600 K": [-35, -52, -95, -56], "900 K": [-22, -32, -96, -77]}, "c": {"300 K": [-17, -54, -45, -44], "600 K": [19, -1, -74, -82], "900 K": [42, 31, -56, -113]}}, "conductivity_over_relaxation_time_1e18_per_ohm_m_s": {"300 K": [1.6, 1.7, 5.9, 37], "600 K": [3.3, 3.3, 5.9, 37], "900 K": [5.7, 5.7, 7.1, 36]}, "conductivity_over_relaxation_time_by_axis_1e18_per_ohm_m_s": {"a": {"300 K": [1.5, 1.5, 5.1, 51], "600 K": [3.1, 3.1, 5.5, 50], "900 K": [5.7, 5.8, 7.3, 49]}, "b": {"300 K": [1.7, 2.0, 7.7, 40], "600 K": [3.7, 3.9, 7.5, 38], "900 K": [6.4, 6.5, 8.4, 36]}, "c": {"300 K": [1.4, 1.5, 5.1, 21], "600 K": [3.0, 3.0, 4.8, 22], "900 K": [5.0, 5.0, 5.5, 22]}}, "undoped_seebeck_coefficient_microvolt_per_K": {"300 K": -16, "600 K": -1, "900 K": 2}, "undoped_seebeck_coefficient_with_scattering_by_density_of_states_microvolt_per_K": {"300 K": -45, "600 K": -55, "900 K": -47}, "undoped_seebeck_coefficient_by_axis_microvolt_per_K": {"a": {"300 K": 26, "600 K": 15, "900 K": -8}, "b": {"300 K": -57, "600 K": -33, "900 K": -21}, "c": {"300 K": -12, "600 K": 21, "900 K": 43}}, "undoped_conductivity_over_relaxation_time_1e18_per_ohm_m_s": {"300 K": 1.5, "600 K": 3.3, "900 K": 5.7}, "undoped_conductivity_over_relaxation_time_by_axis_1e18_per_ohm_m_s": {"a": {"300 K": 1.5, "600 K": 3.1, "900 K": 5.7}, "b": {"300 K": 1.7, "600 K": 3.7, "900 K": 6.4}, "c": {"300 K": 1.4, "600 K": 3.0, "900 K": 5.0}}, "undoped_carriers_of_each_sign_per_cm3": {"300 K": 1.2e+19, "600 K": 3e+19, "900 K": 6.2e+19}, "fermi_level_above_the_conduction_band_bottom_eV": {"300 K": [0.04, 0.05, 0.17, 0.49], "600 K": [0.05, 0.06, 0.16, 0.47], "900 K": [0.06, 0.07, 0.14, 0.45]}, "conductivity_mass_in_electron_masses": {"300 K": [0.37, 0.38, 0.47, 0.76], "600 K": [0.45, 0.45, 0.51, 0.77], "900 K": [0.53, 0.54, 0.57, 0.79]}, "seebeck_mass_in_electron_masses": {"300 K": [0.41, 0.41, 0.39, 1.3], "600 K": [0.42, 0.43, 0.47, 1.2], "900 K": [0.53, 0.54, 0.6, 1.2]}, "highest_power_factor_over_relaxation_time_1e10_W_per_m_K2_s": {"300 K": 5.3, "600 K": 19, "900 K": 36}, "doping_at_that_power_factor_per_cm3": {"300 K": 1e+21, "600 K": 1e+21, "900 K": 1e+21}, "seebeck_coefficient_at_that_power_factor_microvolt_per_K": {"300 K": -38, "600 K": -72, "900 K": -100}, "overlap_of_these_bands_eV": 0.05}, "structure": {"cell": {"a": 7.717, "b": 7.732, "c": 10.929}, "sites": [["Cu", "4e", 0, 0.25, 0.6205], ["Sc", "4a", 0, 0, 0], ["Zr", "4c", 0.25, 0.25, 0.25], ["Se", "8h", 0, 0.0046, 0.2488], ["Se", "8i", 0.2437, 0.25, 0.0044]], "relaxed_in": "r²SCAN", "starting_structure": "a calculated one from the Alexandria database"}, "ground_state": {"method": "r²SCAN", "program": "dft", "energy_above_hull_meV_per_atom": 0, "magnetic_order": "none"}, "notes_on_the_results": {"notes": ["The undoped crystal's own electrons and holes change the coefficient by 10 μV/K or more up to 10¹⁹ per cm³ at 300 K, up to 10²⁰ at 600 K and up to 10²⁰ at 900 K, and the second set's often at heavier doping and lower temperature too. Those values, of which some even have their sign reversed, hang on the overlap, and on giving electrons and holes the same relaxation time. r²SCAN can close a real gap. HSE06 gives these bands a gap of 0.31 eV.", "The bands have an overlap of 0.05 eV, against a gap or overlap of under 0.05 eV without spin–orbit coupling. A narrow gap or an overlap can change much with the method, and these results with it.", "Within 0.3 eV of their bottom, the conduction bands have minima at a point near k = (0.1, 0, 0.01) (2 valleys). Here k is in the reciprocal axes of the conventional cell. Valleys with a barrier of under 15 meV between them count as one.", "If the real crystal has a gap, even HSE06 may leave it too narrow or closed, since the structure was relaxed without one, which can move the bonds that set it.", "The undoped values hang on the overlap, and the coefficient above all on the assumption that electrons and holes have the same relaxation time. At 900 K the two sets disagree even in its sign, so the bands alone don't settle it.", "The highest power factor is sought among the dopings of 10¹⁷ to 10²¹ per cm³ that give the coefficient the carriers' own sign, and leave the Fermi level within 0.5 eV of the overlap. At 300, 600 and 900 K it is still rising at one of those limits. At 300 and 600 K its coefficient is under 100 μV/K in size, so the carriers' own conduction of heat would leave a poor thermoelectric."]}, "run_times": {"this_property": ["r²SCAN+SOC single point with band energies, 4 runs (14 atoms, 192 k-points): from 38 s (bands at 6 k-points) to 77 s (bands at 49 k-points) on 16 vCPUs, summing to 3.6 min.", "BoltzTraP2, band interpolation and Boltzmann transport (14 atoms, 10 bands, 137 irreducible k-points): 5 s on 4 vCPUs (AMD EPYC).", "BoltzTraP2, band interpolation and search for valleys (14 atoms, 10 bands, 137 irreducible k-points): 5 s on 4 vCPUs (AMD EPYC).", "Together these used 59 vCPU-minutes."]}}